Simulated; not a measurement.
{"formula": "Bi6GeTe10", "space_group": "R-3m", "property": "spin–orbit splittings at the band edges", "method": {"name": "r²SCAN with spin–orbit coupling", "program": "dft", "known_error": "In our tests on 11 semiconductors with no atom heavier than tellurium, r²SCAN's split-off energies were typically 5% under the measured ones (in Carrier and Wei, arXiv:cond-mat/0403409), while its gaps are usually too narrow, and its spin splittings have had only one test against measurement (Sakano et al., arXiv:1205.3005)."}, "notes": ["The bands, and so the gap, were made self-consistent with spin–orbit coupling, with no atom moved.", "The remaining notes are on the crystal's structure and ground state.", "Without spin–orbit coupling, the gap in r²SCAN+rVV10 of a compound of Pb, Bi or Po can be far wider than the real one, as it is in PbTe and Bi₂Te₃.", "With spin–orbit coupling a gap in r²SCAN+rVV10 is usually too narrow, so it needn't be nearer the real one than the gap without."], "structure": {"cell": {"a": 4.37, "c": 104.721}, "sites": [["Ge", "3a", 0, 0, 0], ["Bi", "6c", 0, 0, 0.2365], ["Bi", "6c", 0, 0, 0.2979], ["Bi", "6c", 0, 0, 0.4693], ["Te", "6c", 0, 0, 0.0519], ["Te", "6c", 0, 0, 0.1164], ["Te", "6c", 0, 0, 0.1809], ["Te", "6c", 0, 0, 0.349], ["Te", "6c", 0, 0, 0.4137]], "relaxed_in": "r²SCAN+rVV10", "starting_structure": "a guess, made by putting other elements into a known structure and scaling its cell"}, "values": {"r²SCAN_gap_without_the_coupling_eV": 0.78, "r²SCAN_gap_with_the_coupling_eV": 0.0}, "ground_state": {"method": "r²SCAN+rVV10", "program": "dft", "energy_above_hull_meV_per_atom": 7, "magnetic_order": "none"}, "notes_on_the_results": {"notes": ["With the coupling any gap is under 0.05 eV in this functional, so there are no band edges to tell of."]}, "run_times": {"this_property": ["r²SCAN single point, 2 runs (17 atoms): 21 s (49 k-points) and 29 s (100 k-points) on 4 vCPUs (AMD EPYC).", "r²SCAN single point with band energies (17 atoms, 49 k-points, bands at 35 k-points): 20 s on 16 vCPUs (AMD EPYC).", "r²SCAN single point with band energies (17 atoms, 49 k-points, bands at 3 k-points): 20 s on 4 vCPUs (AMD EPYC).", "r²SCAN+SOC single point with band energies (17 atoms, 49 k-points, with a search for the band edges over many further k-points): 1.9 min on 16 vCPUs (AMD EPYC).", "Together these used 40 vCPU-minutes."]}}